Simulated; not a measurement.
{"formula": "Sr2ZrIrO6", "space_group": "I4/m", "property": "vacancy", "of": {"defect": "Sr vacancy", "charge": 0}, "method": {"name": "r²SCAN supercell, relaxed in a fixed cell", "program": "our DFT code", "known_error": "In 25 pure metals the vacancy's energy was 0.3 eV from the measured one on average and up to 1.1 eV off; no alloy or metallic compound was checked, and of magnetic compounds only two oxides, whose O vacancies were 0.3 and 0.9 eV too high."}, "notes": ["It is in a ferromagnetic supercell of 60 atoms that repeats every 9.8 Å.", "In the compound the chemical potential of Sr is at most its element's, and wherever it is lower, the vacancy costs less by as much.", "The values leave out spin–orbit coupling.", "The remaining notes are on the crystal's structure and ground state.", "Without a U, r²SCAN can turn an insulating oxide or halide with moments into a metal.", "The magnetic orders were compared without spin–orbit coupling, which is strong on Ir, and can change which is lowest.", "r²SCAN can give a metal moments that are too large, or that the real one lacks, and can choose the wrong order."], "caution": "The crystal's structure or ground state is in some doubt; see the notes after the results.", "values": {"formation_energy_with_its_atom_put_in_its_element_eV": 6.13, "the_same_with_no_atom_moved_eV": 7.06, "element_as": "fcc Sr (space group Fm-3m, ferromagnetic in r²SCAN, unlike the real metal; the moments lower that metal by about 8 meV per Sr atom)", "change_of_net_moment_muB": 2.0}, "structure": {"cell": {"a": 5.663, "c": 8.141}, "sites": [["Sr", "4d", 0, 0.5, 0.25], ["Zr", "2a", 0, 0, 0], ["Ir", "2b", 0, 0, 0.5], ["O", "4e", 0, 0, 0.2538], ["O", "8h", 0.2142, 0.2959, 0]], "relaxed_in": "r²SCAN", "starting_structure": "a calculated one, made by putting other elements into a structure from the Materials Project or the Crystallography Open Database and relaxing it with the learned potential PET-OMat"}, "ground_state": {"method": "r²SCAN", "program": "our DFT code", "energy_above_hull_meV_per_atom": 0, "magnetic_order": "ferromagnetic"}, "repeats": [{"of": "a vacancy", "report": ["Vacancy of Sr, by VASP in r²SCAN, with the atoms where our DFT code left them: 6.29 eV, against fcc Sr (space group Fm-3m, ferromagnetic in r²SCAN, unlike the real metal; the moments lower that metal by about 8 meV per Sr atom). It changes the crystal's net moment by +0.52 μB.", "It ran on the relaxation's k-points, where it gave 6.30 eV, and takes the first calculation's correction for finer ones. Its own bands weren't checked for crowding by electrons or holes.", "The repeat keeps the first calculation's atoms and supercell, so it doesn't show whether a lower form was missed, or test the supercell's size."]}], "notes_on_the_results": {"notes": ["Relaxing moves the nearest atoms: 12 O by 0.02 to 0.15 Å outwards.", "A learned potential (PET-OMat) gave DFT its first guess, and found no other low minimum by pushing the atoms around this vacancy.", "The remaining notes are on the crystal's structure and ground state.", "The Ir ions lie on a symmetry axis and, by a rough count from the net moment, may have their d level partly filled. Uniform strains that split it led to no clearly lower state, but no run started from a Jahn–Teller distortion that alternates from ion to ion. So r²SCAN could have missed a gap that needs such a distortion, or an order of the orbitals or charges.", "Spin–orbit coupling takes the ground state's largest spin moment from 0.46 to 0.15 μB."]}, "run_times": {"this_property": ["The learned potential PET-OMat, relaxations of a supercell with a vacancy (59 atoms, 1 defect position): 56 s on 16 vCPUs (AMD EPYC).", "Our DFT code, r²SCAN relaxation in a fixed cell, 2 runs (3×3×3 k-mesh, spin-polarised): 77 s (60 atoms, 5 steps) and 89 s (59 atoms, 4 steps) on 16 vCPUs (AMD EPYC).", "Our DFT code, r²SCAN single point, 3 runs (spin-polarised): from 58 s (59 atoms, 3×3×3 k-mesh) to 7.5 min (59 atoms, 210 k-points) on 16 vCPUs (AMD EPYC), summing to 9.6 min.", "Our DFT code, r²SCAN single point (10 atoms, 162 k-points, spin-polarised): 14 s on 4 vCPUs (AMD EPYC).", "Together these used 3.5 vCPU-hours.", "Its runs, timed or not, include those on the perfect crystal, but not any shared ones behind its element's energy."]}}